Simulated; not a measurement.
{"formula": "Ca5Pd", "space_group": "Pmma", "property": "electric field gradients and quadrupole couplings", "method": {"name": "r²SCAN", "program": "our DFT code", "known_error": "In our tests on 74 crystals, 83 quadrupole couplings of various elements lay typically 10% from the measured ones, and within 25% four times in five, though small ones can be far off."}, "notes": ["The gradients are for atoms at rest. Vzz is the tensor's principal value of largest size. A coupling is the size of eQVzz/h, for the isotope's tabulated quadrupole moment Q (Stone, IAEA, INDC(NDS)-0833, 2021). A site's number counts its element's sites in the structure's order.", "The gradient at Pd is what is left of large parts that cancel. In our repeats of gradients over 0.3 × 10²¹ V/m² that passed our other checks, our DFT code's and VASP's sizes differed by over a quarter at 3 of 36 sites of Pd and 12 of 55 of Pt."], "caution": "Some of these results are doubtful; see the notes after them.", "structure": {"cell": {"a": 10.825, "b": 4.303, "c": 9.158}, "sites": [["Ca", "2a", 0, 0, 0], ["Ca", "2e", 0.25, 0, 0.4013], ["Ca", "2f", 0.25, 0.5, 0.0477], ["Ca", "4j", 0.0782, 0.5, 0.6891], ["Pd", "2e", 0.25, 0, 0.8156]], "relaxed_in": "r²SCAN", "starting_structure": "a calculated one from the Alexandria database"}, "values": {"sites": {"Ca1": {"Vzz_1e21_V_per_m2": -2.17, "asymmetry": 0.73, "Vzz_axis": "towards a neighbouring Pd", "isotope": "43Ca", "quadrupole_coupling_size_MHz": 2.14, "highest_NQR_line_MHz": 0.432}, "Ca2": {"Vzz_1e21_V_per_m2": -0.54, "asymmetry": 0.91, "Vzz_axis": "along b", "isotope": "43Ca", "quadrupole_coupling_size_MHz": 0.531, "highest_NQR_line_MHz": 0.104}, "Ca3": {"Vzz_1e21_V_per_m2": 1.89, "asymmetry": 0.26, "Vzz_axis": "along a", "isotope": "43Ca", "quadrupole_coupling_size_MHz": 1.86, "highest_NQR_line_MHz": 0.397}, "Ca4": {"Vzz_1e21_V_per_m2": 1.29, "asymmetry": 0.2, "Vzz_axis": "at 83° to its shortest bond (to Pd)", "isotope": "43Ca", "quadrupole_coupling_size_MHz": 1.27, "highest_NQR_line_MHz": 0.272}, "Pd": {"Vzz_1e21_V_per_m2": -3.54, "asymmetry": 0.91, "isotope": "105Pd", "quadrupole_coupling_size_MHz": 56.4, "highest_NQR_line_MHz": 15.1}}}, "ground_state": {"method": "r²SCAN", "program": "our DFT code", "energy_above_hull_meV_per_atom": 34, "magnetic_order": "none"}, "notes_on_the_results": {"notes": ["At Pd, a coarser mesh of k-points may change the gradient by up to a quarter, or by 0.04 × 10²¹ V/m² where it is small.", "Where the asymmetry is near 1, Vzz's sign and axis say little.", "The remaining notes are on the crystal's structure and ground state.", "The crystal lies 34 meV per atom above another structure of this formula, one built by analogy with a form of Ca₅Ni, in space group Pnma."]}, "run_times": {"this_property": ["Our DFT code, r²SCAN single point with electric field gradients, 2 runs (12 atoms): 10 s (216 k-points) and 12 s (440 k-points) on 16 vCPUs (AMD EPYC)."]}}